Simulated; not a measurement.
{"formula": "Ba2Mg3In2", "space_group": "C2/m", "property": "electric field gradients and quadrupole couplings", "method": {"name": "r²SCAN", "program": "dft", "known_error": "In our tests on 74 crystals, none a known magnet or with a U, 83 quadrupole couplings lay typically 10% from the measured ones, but small ones can be far off, and in four salts with nearly degenerate d orbitals Fe's Mössbauer splittings were mostly 1.6 to 3 times too large."}, "notes": ["The gradients are for atoms at rest. Vzz is the tensor's principal value of largest size. A coupling is the size of eQVzz/h, for the isotope's tabulated quadrupole moment Q (Stone, IAEA, INDC(NDS)-0833, 2021). A site's number counts its element's sites in the structure's order.", "Spin–orbit coupling is left out, which can move the gradients at and beside In. In our tests it moved some heavy elements' by next to nothing, and Bi's in Bi₂Se₃ by over half.", "The gradients are those of the magnetic state, whose order, uneven filling of the orbitals or slight distortion can give a site a gradient or an asymmetry that the structure's symmetry forbids. Where it makes a site's atoms differ, the largest is given. An NQR line leaves out the hyperfine field of that order, which would split it."], "caution": "Some of these results are doubtful; see the notes after them.", "structure": {"cell": {"a": 12.84, "b": 4.88, "c": 8.368, "beta": 118.92}, "sites": [["Ba", "4i", 0.3641, 0, 0.2355], ["Mg", "2a", 0, 0, 0], ["Mg", "4i", 0.1386, 0, 0.4247], ["In", "4i", 0.3576, 0, 0.7915]], "relaxed_in": "r²SCAN", "starting_structure": "a calculated one from the Alexandria database"}, "values": {"sites": {"Ba": {"Vzz_1e21_V_per_m2": 9.52, "asymmetry": 0.53, "isotope": "137Ba", "quadrupole_coupling_size_MHz": 54.3, "highest_NQR_line_MHz": 28.4}, "Mg1": {"Vzz_1e21_V_per_m2": 1.42, "asymmetry": 0.14, "isotope": "25Mg", "quadrupole_coupling_size_MHz": 6.82, "highest_NQR_line_MHz": 2.04}, "Mg2": {"Vzz_1e21_V_per_m2": 0.95, "asymmetry": 0.06, "isotope": "25Mg", "quadrupole_coupling_size_MHz": 4.56, "highest_NQR_line_MHz": 1.37}, "In": {"Vzz_1e21_V_per_m2": 7.34, "asymmetry": 0.17, "Vzz_axis": "towards a neighbouring Mg", "isotope": "115In", "quadrupole_coupling_size_MHz": 137, "highest_NQR_line_MHz": 22.8}}}, "ground_state": {"method": "r²SCAN", "program": "dft", "energy_above_hull_meV_per_atom": 64, "magnetic_order": "ferromagnetic", "kind_of_order_is_decided_in_this_method": false}, "notes_on_the_results": {"notes": ["By Löwdin's projections, In's p orbital along the axis of Vzz holds 0.91 electrons, and the two across it 1.08 each on average. These counts move charge from anions to cations, so they compare only between sites with like neighbours, and to about 0.03 electron. In our tests an imbalance of under 0.2 electron followed the gradient poorly.", "At Ba, Mg1 and Mg2, a coarser mesh of k-points may change the gradient by up to a quarter, or by 0.04 × 10²¹ V/m² where it is small.", "The remaining notes are on the crystal's structure and ground state.", "The magnetic order is undecided, since a rougher run with opposed spins, which are slight within the atomic spheres, ended near or below parallel spins and wasn't followed up. DFT often gives a metal weak moments that the real one lacks, so this one's may not be real."]}, "run_times": {"this_property": ["r²SCAN single point with electric field gradients, 2 runs (7 atoms, spin-polarised): 77 s (864 k-points) and 2.6 min (1,728 k-points) on 16 vCPUs (Intel Xeon).", "r²SCAN single point (7 atoms, 400 k-points, spin-polarised): 46 s on 16 vCPUs (Intel Xeon).", "Together these used 75 vCPU-minutes."]}}